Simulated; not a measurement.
{"formula": "AgZn4", "space_group": "Immm", "property": "orbital make-up of the electronic states", "method": {"name": "r²SCAN, with Löwdin's projections of the states", "program": "our DFT code", "known_error": "In our tests on 61 crystals, our DFT code and VASP agreed within 0.05 eV on a centre and 1 point on a share nine times in ten, but another choice of orbitals often changes a share by 10 to 60% of itself, and typically moves a centre by 0.1 eV, or by 0.3 for an early metal's d and 0.7 for a metal's p."}, "notes": ["Our DFT code projects the states on free atoms' orbitals, made orthogonal by Löwdin's method, and our own script averages over energy, so counts and shares are approximate.", "A shell's centre is the mean energy of the middle 80% of its filled states, over all its element's atoms, and its marks are the means around their 10% and 90% points. Its count includes its share of the bonds, so a formally empty shell has one too.", "In our tests against measurement (in arXiv:1505.05245 and arXiv:2007.11150), r²SCAN put the d states of Zn and Cd 1.6 to 3.2 eV too high.", "Energies are from the Fermi level, and states are counted down to −12 eV, or −17 for Zn 3d. A shell may have gaps between its marks, so its centre is a mean and needn't be a level. Weight in a distant band can pull a mark far out, and the centre too.", "Densities of states are of both spins, and are converged to about 5%, except beside narrow peaks and in dips. Those at the Fermi level are averaged over about 0.1 eV, so beside a steep edge they take in its tail."], "caution": "Some of these results are doubtful; see the notes after them.", "structure": {"cell": {"a": 2.948, "b": 3.674, "c": 13.667}, "sites": [["Ag", "2a", 0, 0, 0], ["Zn", "4i", 0, 0, 0.2017], ["Zn", "4i", 0, 0, 0.3961]], "relaxed_in": "r²SCAN", "starting_structure": "a calculated one from the Alexandria database"}, "values": {"filled_shells": {"Ag 4d": {"electrons_per_atom": 9.9, "centre_eV": -5.65, "lower_mark_eV": -7.2, "upper_mark_eV": -4.6}, "Zn 3d": {"electrons_per_atom": 10.0, "centre_eV": -7.92, "lower_mark_eV": -8.5, "upper_mark_eV": -7.3}}, "states_at_the_fermi_level_per_eV_per_atom": 0.24, "mean_states_per_eV_per_atom_in_ranges_from_the_fermi_level": {"−1.5 to 0 eV": 0.26, "−0.3 to 0 eV": 0.23, "0 to 0.3 eV": 0.25, "0 to 1.5 eV": 0.26}, "shares_at_the_fermi_level_percent": {"Ag 4d": 3, "Zn 3d": 2, "the rest": 96}, "states_at_the_fermi_level_per_eV_per_atom_of_its_element": {"Ag 4d": 0.031, "Zn 3d": 0.005}}, "ground_state": {"method": "r²SCAN", "program": "our DFT code", "energy_above_hull_meV_per_atom": 37, "magnetic_order": "none"}, "notes_on_the_results": {"notes": ["Within 1.5 eV of the Fermi level the density of states, per eV and atom and averaged over about 0.1 eV, is highest (0.31) at +1.25 eV. Within 1.5 eV of the Fermi level it is lowest (0.22) at +0.40 eV.", "The rest of the states lies in shells that aren't named, such as most elements' outer s, or in no orbital, as between the atoms. At the Fermi level it is so large that the named shells are a poor description. Most metals' empty p shells aren't projected on, so their neighbours' counts and shares take in part of that weight.", "The remaining notes are on the crystal's structure and ground state.", "The crystal's relaxation began in space group P-1 with 5 atoms in the primitive cell, and ended within 0.03 Å of the higher symmetry of space group Immm."]}, "run_times": {"this_property": ["Our DFT code, r²SCAN single point with density of states (5 atoms, 1,440 k-points, 10,051-point k-mesh for the density of states): 56 s on 16 vCPUs (Intel Xeon)."]}}